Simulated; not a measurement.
{"material": "amorphous SiO₂/largely crystalline HfO₂ with an oxide layer of 75% Y and 25% Ti", "family": "dipole layers between amorphous silica and largely crystalline hafnia", "design": {"dopant": "Ti", "codopant": "Y", "share": 75}, "added_cations_1e14_per_cm2": {"Ti": 1.81, "Y": 5.44}, "method": "Learned potentials made this structure. NEP89 quenched the two films, and PET-MAD relaxed them, and then, with every mass set to 25 u, melted the middle of the stack at 5000 K, held it at 3200 K for 4.5 ps, cooled it to 1400 K in 9 ps and then to 100 K, and relaxed it. r²SCAN at 500 eV (PAW, Γ point, dipole correction) then relaxed it for up to 12 steps, towards 0.12 eV/Å. Atoms tagged 0 stayed where the potentials put them, and those tagged 2 moved as one body. The undoped stacks' and crystalline oxides' values were calculated beforehand in the DFT code, with the same PAW files. A threshold shift is the vacuum step of a blank, which is the same stack with a layer of HfO₂, less this stack's.", "check_against_measurements": "This method missed its check: for six elements, differences between mean shifts were 0.32 V off, where 0.25 was allowed and predicting no change gives 0.44. That supports a large change's direction, and not its size. The other quantities are unchecked. Measured with Ti alone, in other stacks: about +0.25 V for 1 nm of its oxide (Maeng et al., Applied Physics Letters 96, 082905, 2010). Measured with Y alone, in other stacks: −0.14 V for 0.1 nm of its oxide, and −0.22 V for 0.7 nm (Zheng et al., IEEE Transactions on Electron Devices, 2022).", "limits": "There is no silicon channel, gate metal or fixed charge, and the layer was put at the interface by hand. The potentials have no explicit long-range electrostatics. PET-MAD's energies favour large dipoles more than r²SCAN's do, so it probably exaggerates differences between layers. The slab's free faces can set its gap. The melt's height is fixed by an assumed volume for each oxide, which the added thickness mostly repeats.", "note": "This is one small glass. Its step scatters from glass to glass by 0.6 to 1.2 V, depending on the layer, so only the mean of many is a prediction. A state's shares are as the DFT code divides it among the atoms, and another division would give other shares.", "zero_of_the_shifts": "The blank only adds HfO₂ to HfO₂, which should shift nothing, yet its vacuum step lies 0.26 ± 0.05 V from that of the stack with no layer, for an unknown cause. So the zero of these shifts is unsure by about that much, and those from the blank were mostly more negative than the measured ones. This layer's mean shift is negative from the blank and positive from the stack with no layer, so the calculation doesn't show which way it moves a threshold.", "threshold_shift_of_all_cells_V": {"mean": -0.217, "standard_error": 0.07, "cells": 128, "mean_from_the_stack_with_no_layer": 0.047}, "r2SCAN": {"vacuum_step_hafnia_less_silica_eV": -1.346, "slab_gap_eV": 3.563, "highest_filled_state_shares": {"O": 0.95, "Si": 0.0, "Hf": 0.03, "Y": 0.01, "Ti": 0.01}, "lowest_empty_state_shares": {"O": 0.21, "Si": 0.01, "Hf": 0.02, "Y": 0.01, "Ti": 0.75}, "threshold_shift_V": -0.508, "largest_force_left_eV_per_angstrom": 0.093, "dopants": {"Ti": {"effective_coordination_number": 3.65, "oxygen_bond_angstrom": 1.84, "share_of_its_oxygens_on_Si": 0.38, "share_of_its_oxygens_on_Hf": 0.38}, "Y": {"effective_coordination_number": 5.15, "oxygen_bond_angstrom": 2.27, "share_of_its_oxygens_on_Si": 0.59, "share_of_its_oxygens_on_Hf": 0.27}}, "Si_O_Si_bridges": 40, "oxygens_on_one_Si": 16, "O_O_bonds": 0}, "structure_from_the_learned_potentials": {"cell_angstrom": [10.5, 10.5, 29.0], "elements": "O O O O O O O O O O Si O O Si O Si O Si Si Si O O Si O Si Si O O O O O O O O O Si Si Si Si O O O O Si Si Si Si O O O O O O Si O Si Si Si O Si Si O O O Si O O O O O O O Hf O O Hf O O O Hf Hf O Hf O Hf Hf Hf Hf O Hf O O Hf O O O Hf Hf Hf O O O O O O O O O O O O Hf Hf O Hf Hf O O O Hf O O Hf O O O O O Hf O O O O O O Hf O O Hf O O O O Hf O O Y O O O O O O Y Ti Y O Y Y O O O Y Ti O", "tags": "000000101001100110010111001110000001011111110011010100101011101010111111111211222211112211212122112222211112221211221211111121212122122122112222111111111111111111111", "positions_angstrom": [[5.554, 1.892, 6.19], [6.562, 4.452, 5.682], [10.26, 9.547, 7.627], [0.335, 1.472, 8.746], [4.855, 10.169, 7.554], [3.696, 0.195, 5.214], [6.288, 4.226, 12.66], [0.95, 10.071, 5.3], [9.581, 8.122, 12.712], [6.982, 8.707, 7.655], [5.445, 3.518, 6.484], [0.842, 0.829, 15.544], [4.523, 0.792, 11.512], [2.313, 3.588, 6.118], [0.058, 5.784, 7.893], [3.533, 7.04, 9.515], [2.993, 5.62, 12.203], [0.138, 5.9, 6.278], [1.889, 1.726, 8.35], [3.933, 6.96, 12.308], [4.656, 7.613, 8.459], [1.951, 7.051, 9.095], [0.659, 9.704, 15.461], [8.023, 3.465, 9.157], [2.177, 0.62, 5.674], [10.296, 10.442, 8.956], [6.594, 6.062, 15.091], [9.403, 0.482, 13.16], [4.678, 7.344, 16.424], [8.821, 9.131, 5.597], [3.919, 3.954, 6.026], [5.776, 3.847, 8.074], [0.394, 7.495, 5.929], [2.238, 0.575, 7.282], [6.264, 9.827, 5.414], [5.917, 0.333, 10.812], [7.304, 8.705, 6.042], [3.159, 1.613, 11.184], [0.722, 5.985, 9.418], [10.174, 5.798, 13.64], [8.724, 0.571, 9.242], [6.584, 5.457, 10.239], [3.58, 7.832, 10.959], [2.897, 4.68, 10.867], [7.601, 5.665, 6.124], [6.919, 4.729, 8.878], [8.01, 1.961, 9.785], [3.656, 7.708, 13.693], [7.612, 5.646, 7.746], [3.881, 5.46, 9.805], [9.173, 5.46, 5.678], [8.508, 2.164, 11.336], [2.057, 3.175, 7.665], [10.387, 9.056, 6.085], [0.435, 9.679, 10.172], [5.102, 0.3, 6.07], [6.604, 5.556, 11.867], [5.566, 8.991, 8.42], [1.454, 4.66, 10.096], [8.089, 1.211, 12.57], [5.705, 6.038, 16.433], [7.103, 7.134, 5.587], [5.53, 6.717, 12.262], [1.957, 2.213, 5.251], [9.643, 6.537, 12.29], [1.336, 4.87, 5.768], [5.759, 9.475, 9.948], [8.028, 6.22, 12.28], [3.336, 3.217, 11.378], [10.252, 6.405, 10.722], [2.811, 1.434, 9.631], [6.426, 1.531, 9.859], [4.64, 3.077, 18.173], [6.934, 9.964, 15.21], [3.962, 9.888, 15.49], [1.376, 7.211, 22.254], [8.674, 7.142, 16.236], [1.373, 1.761, 20.165], [8.376, 5.845, 23.73], [10.126, 4.546, 23.359], [4.878, 1.962, 22.257], [4.878, 5.842, 23.726], [10.197, 5.578, 19.628], [8.353, 1.424, 20.062], [1.394, 3.023, 18.539], [8.444, 7.899, 18.091], [6.624, 9.795, 23.356], [6.629, 4.549, 23.357], [2.947, 1.759, 18.102], [6.549, 0.569, 19.241], [6.625, 8.322, 21.964], [1.335, 4.422, 20.01], [1.375, 1.96, 22.258], [3.035, 7.003, 18.351], [1.375, 8.651, 23.779], [8.374, 0.593, 23.733], [4.852, 8.201, 18.565], [10.205, 0.468, 19.676], [10.124, 9.796, 23.357], [3.127, 3.072, 21.972], [10.126, 3.072, 21.971], [8.373, 8.652, 23.776], [4.88, 3.402, 23.783], [10.387, 4.292, 17.776], [10.405, 6.855, 18.057], [3.246, 9.402, 18.224], [2.945, 4.261, 18.049], [4.873, 0.593, 23.729], [10.126, 8.322, 21.967], [3.126, 8.323, 21.967], [5.004, 9.778, 19.88], [8.376, 7.21, 22.252], [3.078, 5.567, 19.685], [1.981, 6.469, 15.538], [4.875, 7.21, 22.252], [3.127, 4.546, 23.359], [1.432, 9.8, 19.894], [1.377, 5.841, 23.727], [6.803, 9.101, 18.312], [6.68, 5.237, 19.694], [8.386, 3.339, 16.081], [9.591, 9.405, 15.374], [1.437, 8.299, 18.567], [5.36, 1.061, 17.582], [8.377, 3.403, 23.783], [9.756, 9.316, 18.62], [10.123, 5.793, 21.771], [6.65, 3.431, 18.534], [8.376, 1.96, 22.259], [4.889, 1.795, 19.997], [1.375, 3.4, 23.786], [3.118, 0.544, 21.772], [4.944, 6.939, 20.12], [3.126, 5.795, 21.772], [10.122, 0.544, 21.773], [3.245, 0.38, 19.617], [4.876, 8.65, 23.78], [6.623, 0.544, 21.772], [8.576, 2.955, 18.029], [6.482, 6.374, 17.918], [1.373, 0.592, 23.731], [6.628, 5.794, 21.769], [6.629, 3.073, 21.969], [3.124, 9.798, 23.357], [10.333, 1.738, 18.116], [7.545, 1.96, 13.89], [10.388, 5.768, 15.893], [8.342, 6.897, 19.899], [7.868, 1.083, 17.566], [6.996, 0.1, 12.018], [1.312, 6.972, 20.189], [1.404, 8.775, 16.552], [2.123, 1.026, 12.296], [7.927, 8.07, 14.422], [5.44, 0.356, 15.837], [2.795, 0.88, 14.419], [5.187, 4.479, 16.539], [0.432, 9.789, 12.25], [6.492, 3.7, 14.708], [8.563, 4.359, 19.694], [4.791, 4.444, 19.758], [4.834, 1.835, 14.952], [8.768, 0.997, 15.505], [2.991, 7.856, 15.381], [1.61, 9.34, 14.159]]}, "structure_after_r2SCAN": {"cell_angstrom": [10.5, 10.5, 29.0], "elements": "O O O O O O O O O O Si O O Si O Si O Si Si Si O O Si O Si Si O O O O O O O O O Si Si Si Si O O O O Si Si Si Si O O O O O O Si O Si Si Si O Si Si O O O Si O O O O O O O Hf O O Hf O O O Hf Hf O Hf O Hf Hf Hf Hf O Hf O O Hf O O O Hf Hf Hf O O O O O O O O O O O O Hf Hf O Hf Hf O O O Hf O O Hf O O O O O Hf O O O O O O Hf O O Hf O O O O Hf O O Y O O O O O O Y Ti Y O Y Y O O O Y Ti O", "tags": "000000101001100110010111001110000001011111110011010100101011101010111111111211222211112211212122112222211112221211221211111121212122122122112222111111111111111111111", "positions_angstrom": [[5.554, 1.892, 6.19], [6.562, 4.452, 5.682], [10.26, 9.547, 7.627], [0.335, 1.472, 8.746], [4.855, 10.169, 7.554], [3.696, 0.195, 5.214], [6.563, 4.325, 12.551], [0.95, 10.071, 5.3], [9.956, 8.058, 12.736], [6.982, 8.707, 7.655], [5.445, 3.518, 6.484], [1.136, 0.979, 15.348], [4.564, 0.817, 11.511], [2.313, 3.588, 6.118], [0.058, 5.784, 7.893], [3.532, 7.052, 9.48], [3.067, 5.642, 12.193], [0.138, 5.9, 6.278], [1.889, 1.726, 8.35], [3.999, 6.996, 12.234], [4.656, 7.613, 8.459], [1.974, 7.039, 9.015], [0.974, 9.847, 15.343], [8.028, 3.472, 9.143], [2.177, 0.62, 5.674], [10.296, 10.442, 8.956], [6.909, 6.219, 14.862], [9.476, 0.353, 13.034], [4.984, 7.465, 16.203], [8.821, 9.131, 5.597], [3.919, 3.954, 6.026], [5.776, 3.847, 8.074], [0.394, 7.495, 5.929], [2.238, 0.575, 7.282], [6.264, 9.827, 5.414], [5.953, 0.343, 10.797], [7.304, 8.705, 6.042], [3.224, 1.663, 11.128], [0.768, 5.972, 9.37], [10.261, 5.592, 13.43], [8.723, 0.556, 9.193], [6.668, 5.556, 10.187], [3.544, 7.858, 10.913], [2.958, 4.709, 10.848], [7.601, 5.665, 6.124], [6.919, 4.729, 8.878], [8.039, 1.958, 9.742], [3.816, 7.804, 13.586], [7.612, 5.646, 7.746], [3.928, 5.492, 9.788], [9.173, 5.46, 5.678], [8.609, 2.134, 11.266], [2.057, 3.175, 7.665], [10.387, 9.056, 6.085], [0.479, 9.671, 10.138], [5.102, 0.3, 6.07], [6.745, 5.701, 11.801], [5.566, 8.991, 8.42], [1.516, 4.67, 10.083], [8.2, 1.178, 12.493], [6.022, 6.184, 16.202], [7.103, 7.134, 5.587], [5.583, 6.764, 12.148], [1.957, 2.213, 5.251], [9.781, 6.52, 12.201], [1.336, 4.87, 5.768], [5.77, 9.482, 9.948], [8.118, 6.5, 12.188], [3.455, 3.256, 11.319], [10.296, 6.412, 10.625], [2.86, 1.443, 9.593], [6.452, 1.543, 9.849], [5.023, 3.18, 17.919], [7.248, 10.044, 15.062], [4.284, 10.014, 15.28], [1.779, 7.286, 22.006], [9.004, 7.194, 16.019], [1.778, 1.85, 19.919], [8.779, 5.92, 23.482], [10.529, 4.62, 23.11], [5.281, 2.036, 22.009], [5.281, 5.917, 23.478], [10.576, 5.663, 19.39], [8.751, 1.524, 19.823], [1.778, 3.109, 18.31], [8.85, 8.003, 17.858], [7.027, 9.869, 23.108], [7.032, 4.624, 23.109], [3.328, 1.85, 17.852], [6.941, 0.644, 19.029], [7.028, 8.397, 21.716], [1.722, 4.503, 19.781], [1.778, 2.035, 22.01], [3.419, 7.099, 18.13], [1.778, 8.726, 23.531], [8.777, 0.667, 23.485], [5.262, 8.301, 18.344], [10.602, 0.566, 19.441], [10.527, 9.871, 23.109], [3.53, 3.146, 21.724], [10.529, 3.147, 21.722], [8.776, 8.726, 23.528], [5.282, 3.477, 23.535], [10.756, 4.39, 17.592], [10.768, 6.959, 17.833], [3.649, 9.484, 18.009], [3.318, 4.354, 17.804], [5.276, 0.667, 23.481], [10.529, 8.396, 21.719], [3.529, 8.398, 21.719], [5.397, 9.857, 19.669], [8.778, 7.285, 22.003], [3.457, 5.643, 19.438], [2.154, 6.604, 15.386], [5.278, 7.285, 22.004], [3.53, 4.62, 23.111], [1.832, 9.901, 19.669], [1.78, 5.916, 23.479], [7.214, 9.214, 18.107], [7.043, 5.354, 19.443], [8.831, 3.532, 15.871], [9.914, 9.518, 15.332], [1.819, 8.384, 18.382], [5.722, 1.135, 17.394], [8.78, 3.478, 23.535], [10.136, 9.412, 18.436], [10.526, 5.868, 21.523], [7.024, 3.591, 18.235], [8.779, 2.034, 22.01], [5.293, 1.888, 19.758], [1.778, 3.474, 23.538], [3.522, 0.619, 21.524], [5.355, 7.011, 19.876], [3.529, 5.87, 21.524], [10.525, 0.618, 21.525], [3.648, 0.472, 19.367], [5.279, 8.725, 23.532], [7.026, 0.619, 21.524], [8.956, 3.085, 17.822], [6.816, 6.514, 17.671], [1.776, 0.666, 23.483], [7.031, 5.869, 21.521], [7.032, 3.148, 21.721], [3.528, 9.872, 23.109], [10.704, 1.834, 17.887], [7.775, 2.002, 13.81], [10.588, 5.727, 15.658], [8.719, 6.991, 19.653], [8.213, 1.238, 17.34], [7.033, 0.12, 11.999], [1.695, 7.041, 19.955], [1.773, 8.975, 16.428], [2.173, 1.127, 12.233], [8.208, 8.186, 14.258], [5.762, 0.469, 15.642], [3.112, 1.02, 14.266], [5.515, 4.625, 16.306], [0.653, 9.812, 12.193], [6.854, 3.832, 14.569], [8.929, 4.46, 19.48], [5.168, 4.524, 19.51], [5.123, 1.986, 14.831], [9.108, 1.098, 15.345], [3.216, 7.963, 15.278], [1.904, 9.444, 14.05]]}, "run_times": ["melt and quench of 2 cells with the learned potential PET-MAD, 64 runs (165 atoms): 2,120 to 9,281 s each on 4 vCPUs (AMD EPYC, Intel Xeon).", "r²SCAN relaxation, 128 runs (165 atoms): 113 to 1,138 s each on 16 vCPUs (AMD EPYC, Intel Xeon).", "HSE06 single point, 4 runs (165 atoms): 720 to 931 s each on 16 vCPUs (Intel Xeon)."]}